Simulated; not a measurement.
{"formula": "Ti2MnCu", "space_group": "P4/mmm", "property": "Bader charges", "method": {"name": "r²SCAN, with Bader's analysis of the density", "program": "our DFT code", "known_error": "In our tests on over 100 crystals, our DFT code's and VASP's mean charges of an element differed by 0.01 e in the median, and by about 0.3 e at most, in perchlorates, where our DFT code's match a calculation with all the electrons."}, "notes": ["A Bader charge is not an oxidation state: in a salt it's usually smaller, and in an alloy it also counts how the atoms share the space.", "Our own script averages the atoms' charges, and gives any maximum of the density on a bond between two like atoms of a non-metal or metalloid to those atoms.", "Electrons between the atoms, as in an electride, count as an atom's unless the density has a maximum there.", "The remaining notes are on the crystal's structure and ground state.", "r²SCAN can give a metal moments that are too large, or that the real one lacks, and can choose the wrong order."], "caution": "The crystal's structure or ground state is in some doubt; see the notes after the results.", "values": {"mean_charges_e": {"Ti": 1.11, "Mn": -1.01, "Cu": -1.22}, "mean_basin_volumes_Å3": {"Ti": 11.2, "Mn": 17.7, "Cu": 17.4}}, "structure": {"cell": {"a": 4.316, "c": 3.088}, "sites": [["Ti", "2e", 0, 0.5, 0.5], ["Mn", "1a", 0, 0, 0], ["Cu", "1c", 0.5, 0.5, 0]], "relaxed_in": "r²SCAN", "starting_structure": "a calculated one from the Alexandria database"}, "ground_state": {"method": "r²SCAN", "program": "our DFT code", "energy_above_hull_meV_per_atom": 71, "magnetic_order": "ferrimagnetic"}, "notes_on_the_results": {"notes": ["The remaining notes are on the crystal's structure and ground state.", "Another structure of this formula, one from OQMD in space group P4/mmm too but with its atoms arranged differently, lies 56 meV per atom below the crystal."]}, "run_times": {"this_property": ["Our DFT code, r²SCAN single point with Bader charges (4 atoms, 3,630 k-points, spin-polarised): 3.7 min on 4 vCPUs (Intel Xeon)."]}}